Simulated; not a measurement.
{"formula": "MgAlO(PO4)", "space_group": "P2_1/c", "property": "Seebeck coefficient against doping and temperature", "of": {"carriers": "electrons"}, "method": {"name": "Boltzmann equation at a constant relaxation time, on HSE06's bands with spin–orbit coupling, as our own script fitted them to its levels and r²SCAN's", "program": "The DFT code and BoltzTraP2 26.3.1", "known_error": "In our only tests with gaps over 1 eV in r²SCAN, on three oxides and TiCoSb, whose gaps reach 2.2 eV, it fell short of all 14 measured coefficients, typically by a third. Our checks add no k-points between the lines that a note describes, so a value can occasionally be off by several times what they show, above all where many bands cross near an edge, as in a supercell."}, "notes": ["Each mass is that of one parabolic band with as many electrons and the same conductivity or Seebeck coefficient.", "The values without an axis are for grains of all orientations side by side. In so low a symmetry the axes are the conductivity's principal ones, which are found anew at each doping and temperature.", "While one sign of carrier conducts, the coefficient depends on how the relaxation time changes with energy, and not on its length. The second set of values has scattering in proportion to the density of states, which in doped crystals missed measurements by more, nearly always falling short, and sometimes had the wrong sign.", "The highest power factor is sought among the dopings of 10¹⁷ to 10²¹ per cm³ that give the coefficient the carriers' own sign, and leave the Fermi level within 0.5 eV of the gap.", "Doping only moves the Fermi level in the static crystal's bands, which is crude at 10²¹ per cm³. Phonon drag and polarons are left out, and whether the crystal can be so doped or so heated isn't calculated.", "The remaining notes are on the crystal's structure and ground state.", "The gap in r²SCAN is typically 20 to 30% too narrow, by our tests."], "values": {"net_doping_per_cm3": [1e+18, 1e+19, 1e+20, 1e+21], "seebeck_coefficient_microvolt_per_K": {"300 K": [-402, -211, -67, null], "600 K": [-492, -296, -123, null], "900 K": [-545, -348, -164, null]}, "seebeck_coefficient_with_scattering_by_density_of_states_microvolt_per_K": {"300 K": [-358, -171, -44, null], "600 K": [-446, -252, -88, null], "900 K": [-497, -301, -124, null]}, "seebeck_coefficient_by_axis_microvolt_per_K": {"best conducting": {"300 K": [null, null, -67, null], "600 K": [null, -296, -123, null], "900 K": [-545, -348, -164, null]}, "second": {"300 K": [-402, -211, -67, null], "600 K": [-492, -296, -123, null], "900 K": [-545, -348, -164, null]}, "third": {"300 K": [-402, -211, -67, null], "600 K": [-492, -296, -123, null], "900 K": [-545, -348, -164, null]}}, "conductivity_over_relaxation_time_1e18_per_ohm_m_s": {"300 K": [0.057, 0.57, 5.5, null], "600 K": [0.056, 0.55, 5.4, null], "900 K": [0.055, 0.54, 5.3, null]}, "conductivity_over_relaxation_time_by_axis_1e18_per_ohm_m_s": {"best conducting": {"300 K": [null, null, 5.5, null], "600 K": [null, 0.56, 5.5, null], "900 K": [0.055, 0.55, 5.4, null]}, "second": {"300 K": [0.057, 0.57, 5.5, null], "600 K": [0.056, 0.56, 5.4, null], "900 K": [0.055, 0.55, 5.4, null]}, "third": {"300 K": [0.056, 0.56, 5.4, null], "600 K": [0.055, 0.55, 5.3, null], "900 K": [0.054, 0.54, 5.3, null]}}, "fermi_level_above_the_conduction_band_bottom_eV": {"300 K": [-0.05, 0.01, 0.15, null], "600 K": [-0.17, -0.04, 0.14, null], "900 K": [-0.3, -0.11, 0.12, null]}, "conductivity_mass_in_electron_masses": {"300 K": [0.5, 0.5, 0.51, null], "600 K": [0.51, 0.51, 0.52, null], "900 K": [0.52, 0.52, 0.53, null]}, "seebeck_mass_in_electron_masses": {"300 K": [0.49, 0.49, 0.49, null], "600 K": [0.49, 0.49, 0.5, null], "900 K": [0.5, 0.5, 0.5, null]}, "highest_power_factor_over_relaxation_time_1e10_W_per_m_K2_s": {"300 K": 2.9, "600 K": 8.2, "900 K": 15}, "doping_at_that_power_factor_per_cm3": {"300 K": 3e+19, "600 K": 9e+19, "900 K": 2e+20}, "seebeck_coefficient_at_that_power_factor_microvolt_per_K": {"300 K": -133, "600 K": -132, "900 K": -133}, "gap_of_these_bands_eV": 7.02}, "structure": {"cell": {"a": 7.111, "b": 10.342, "c": 5.454, "beta": 98.51}, "sites": [["Mg", "4e", 0.0154, 0.1421, 0.1162], ["Al", "4e", 0.36, 0.1747, 0.5573], ["P", "4e", 0.2188, 0.5983, 0.9327], ["O", "4e", 0.0857, 0.6846, 0.0599], ["O", "4e", 0.1107, 0.5457, 0.688], ["O", "4e", 0.2688, 0.2191, 0.2554], ["O", "4e", 0.2853, 0.015, 0.6069], ["O", "4e", 0.3914, 0.6768, 0.8819]], "relaxed_in": "r²SCAN", "starting_structure": "a calculated one from the Materials Project"}, "ground_state": {"method": "r²SCAN", "program": "dft", "energy_above_hull_meV_per_atom": 0, "magnetic_order": "none"}, "notes_on_the_results": {"notes": ["The bands are r²SCAN's, corrected by a fit to HSE06's own levels at 37 k-points. Near the edges the fit misses a point that is left out of it by about 2 meV, on average.", "The bands have a gap of 7.02 eV, against a gap of 5.88 eV in r²SCAN with spin–orbit coupling.", "Within 0.3 eV of their bottom, the conduction bands have minima at Γ (one valley).", "The sums count the calculated bands' states within 1.2 eV of the band edges, with BoltzTraP2's limit on the Fermi function's argument (fd._FD_XMAX) set to 60. For the second set, our script finds the mean squared velocity at each energy in bins of 0.005 meV, on up to eight randomly shifted k-meshes.", "BoltzTraP2 interpolated the bands from 389 k-points that symmetry leaves distinct, and misses further points near the edges by about 1 meV. The crystal's lattice planes lie up to 10.3 Å apart, so each k-point near a band edge was put on a line of 12 across the zone, at right angles to those planes. As a check, the sums were repeated with lines of half as many, and with a Fourier series that is smoother from one line to the next, each time with other random shifts. That changes the given tables of Seebeck coefficients and conductivities by 5% or less, with a coefficient's size taken as at least 86 μV/K and at most 500. Any that it changes by over 5%, or doesn't give, is null, as is an axis's coefficient wherever its conductivity is. So is any mass or power factor that rests on one, or itself changes by over 10%, or whose best doping isn't settled.", "A Seebeck coefficient is also null where the Fermi level would lie over 0.5 eV beyond the gap, which wasn't calculated."]}, "run_times": {"this_property": ["r²SCAN+SOC single point with band energies, 5 runs (32 atoms, 36 k-points): from 29 s (bands at 38 k-points) to 1.7 min (bands at 57 k-points) on 16 vCPUs, summing to 4.1 min.", "Gaussian-process model of a hybrid's correction to the bands, 3 runs: 2 to 3 s each on 4 vCPUs (AMD EPYC), summing to 7 s.", "HSE06+SOC single point with band energies, 4 runs (32 atoms, 12 k-points, light settings): from 1.8 min (bands at 6 k-points) to 3.6 min (bands at 9 k-points) on 32 vCPUs (Intel Xeon), summing to 11 min.", "r²SCAN+SOC single point with band energies, 3 runs (32 atoms, 36 k-points): from 61 s (bands at 78 k-points) to 2.7 min (bands at 79 k-points) on 16 vCPUs (Intel Xeon), summing to 6.4 min.", "BoltzTraP2, band interpolation and Boltzmann transport, 3 runs (32 atoms, 18 bands): from 19 s (263 irreducible k-points) to 22 s (389 irreducible k-points) on 4 vCPUs (AMD EPYC), summing to 61 s.", "BoltzTraP2, band interpolation and search for valleys (32 atoms, 18 bands, 159 irreducible k-points): 2 s on 4 vCPUs (AMD EPYC).", "Together these used 8.5 vCPU-hours."]}}